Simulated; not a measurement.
{"formula": "Cs2H2P2O7", "space_group": "C2/c", "property": "phonon spectrum", "method": {"name": "harmonic phonons by finite displacements in r²SCAN", "program": "The DFT code for the forces and phonopy 4.13 for the interpolation, with our own scripts for the force constants and sums", "known_error": "In our tests of r²SCAN on insulators without moments, the highest optical frequency at Γ, without any longitudinal shift, was typically 1.3% from the measured one (91 crystals) and the entropy at 298 K 1.2% (62), with nine in ten within about 6 and 4%, but one soft polar mode was 30% too low."}, "notes": ["The force constants are from frozen waves at 6 distinct wavevectors, on a superlattice that is at least 12 Å across.", "The LO–TO splitting is from Born charges and ε∞ found by perturbation theory with r²SCAN.", "The optical frequencies at Γ are without the shift of the longitudinal modes.", "The sums over the modes are given whether or not the crystal survives to each temperature, and leave out anharmonicity and thermal expansion.", "An instability between the calculated wavevectors could be missed, as could a weak one to a uniform strain.", "The Debye temperature is that of a Debye spectrum with the same mean frequency, and can lie far from the usual one, which rests on the sound waves.", "Wavevectors q are in the reciprocal axes of the conventional cell.", "The remaining notes are on the crystal's structure and ground state.", "The gap in r²SCAN is typically 20 to 30% too narrow, by our tests."], "caution": "Some of these results are doubtful; see the notes after them.", "values": {"has_imaginary_modes": false, "highest_frequency_cm-1": 2747, "optical_frequencies_at_gamma_cm-1": [37, 38, 41, 46, 51, 52, 59, 66, 66, 74, 75, 75, 81, 87, 92, 104, 105, 111, 113, 116, 117, 118, 119, 162, 164, 249, 250, 296, 296, 320, 320, 339, 340, 388, 389, 424, 424, 478, 478, 492, 492, 516, 517, 533, 541, 568, 568, 698, 698, 866, 868, 926, 927, 939, 939, 958, 960, 991, 994, 1059, 1060, 1092, 1098, 1189, 1200, 1209, 1220, 1354, 1355, 1361, 1374, 2587, 2587, 2684, 2687], "highest_longitudinal_frequency_at_gamma_cm-1": 2712, "frequencies_at_zone_boundary_cm-1": {"q = (0, 0, 1/2)": [19, 19, 27, 27, 43, 43, 47, 47, 56, 56, 62, 62, 72, 72, 75, 75, 90, 90, 111, 111, 116, 116, 118, 118, 128, 128, 163, 163, 250, 250, 296, 296, 320, 320, 339, 339, 389, 389, 424, 424, 478, 478, 492, 492, 516, 516, 541, 541, 568, 568, 698, 698, 868, 868, 927, 927, 939, 939, 960, 960, 992, 992, 1059, 1059, 1098, 1098, 1204, 1204, 1221, 1221, 1354, 1354, 1376, 1376, 2587, 2587, 2691, 2691], "q = (1, 0, 0)": [26, 29, 36, 37, 39, 43, 55, 57, 58, 59, 61, 63, 70, 70, 71, 79, 88, 89, 94, 99, 118, 122, 124, 126, 136, 138, 159, 159, 281, 283, 290, 290, 293, 296, 336, 338, 411, 415, 455, 455, 467, 469, 492, 493, 507, 508, 558, 560, 574, 575, 697, 699, 890, 894, 930, 932, 940, 941, 961, 963, 994, 999, 1035, 1036, 1124, 1141, 1195, 1199, 1201, 1209, 1348, 1349, 1360, 1363, 2578, 2582, 2732, 2747], "q = (1, 0, 1/2)": [31, 31, 32, 32, 44, 44, 53, 53, 63, 63, 65, 65, 66, 66, 76, 76, 87, 87, 97, 97, 118, 118, 129, 129, 136, 136, 157, 157, 282, 282, 290, 290, 295, 295, 337, 337, 413, 413, 455, 455, 468, 468, 493, 493, 508, 508, 559, 559, 575, 575, 698, 698, 892, 892, 931, 931, 941, 941, 962, 962, 996, 996, 1035, 1035, 1132, 1132, 1196, 1196, 1206, 1206, 1348, 1348, 1361, 1361, 2580, 2580, 2739, 2739], "q = (1/2, 1/2, 1/2)": [32, 41, 44, 45, 46, 46, 49, 54, 57, 60, 67, 68, 71, 75, 86, 88, 92, 93, 97, 98, 108, 111, 114, 118, 142, 144, 198, 199, 218, 223, 291, 291, 303, 304, 327, 327, 408, 410, 444, 446, 473, 475, 499, 500, 523, 527, 550, 554, 568, 568, 695, 696, 888, 888, 928, 929, 944, 945, 963, 964, 987, 988, 1074, 1079, 1099, 1110, 1197, 1202, 1202, 1211, 1355, 1355, 1358, 1361, 2643, 2648, 2673, 2673], "q = (1/2, 1/2, 0)": [34, 34, 42, 43, 47, 49, 52, 54, 57, 59, 65, 68, 71, 78, 85, 86, 91, 95, 96, 98, 104, 110, 115, 122, 143, 144, 198, 198, 218, 223, 291, 291, 303, 304, 326, 327, 409, 409, 444, 446, 473, 474, 499, 500, 523, 527, 549, 554, 568, 568, 695, 696, 884, 892, 928, 928, 944, 945, 963, 964, 986, 989, 1072, 1082, 1096, 1114, 1195, 1197, 1209, 1210, 1356, 1356, 1359, 1360, 2642, 2649, 2666, 2683]}, "dispersion_cm-1": {"(ζ, 0, 0)": {"ζ = 0": [0, 0, 0, 38, 39, 41, 46, 51, 52, 59, 66, 66, 75, 75, 81, 81, 92, 101, 104, 105, 111, 113, 116, 118, 119, 120, 162, 164, 249, 251, 296, 297, 319, 320, 339, 351, 388, 389, 424, 424, 478, 489, 492, 516, 517, 523, 533, 541, 568, 568, 698, 698, 866, 914, 927, 927, 939, 939, 960, 991, 994, 994, 1059, 1060, 1092, 1098, 1192, 1200, 1209, 1220, 1354, 1355, 1363, 1374, 2587, 2587, 2687, 2690], "ζ = 1/2*": [15, 23, 35, 38, 45, 47, 50, 50, 58, 58, 61, 62, 68, 70, 78, 80, 89, 96, 96, 99, 111, 116, 117, 120, 125, 131, 160, 160, 263, 263, 290, 291, 307, 307, 338, 341, 401, 401, 440, 442, 472, 472, 503, 509, 516, 519, 545, 550, 569, 571, 696, 697, 888, 908, 928, 929, 941, 941, 965, 973, 987, 998, 1047, 1047, 1111, 1122, 1193, 1200, 1206, 1208, 1351, 1351, 1363, 1365, 2587, 2589, 2711, 2718], "ζ = 1": [26, 29, 36, 37, 39, 43, 55, 57, 58, 59, 61, 63, 70, 70, 71, 79, 88, 89, 94, 99, 118, 122, 124, 126, 136, 138, 159, 159, 281, 283, 290, 290, 293, 296, 336, 338, 411, 415, 455, 455, 467, 469, 492, 493, 507, 508, 558, 560, 574, 575, 697, 699, 890, 894, 930, 932, 940, 941, 961, 963, 994, 999, 1035, 1036, 1124, 1141, 1195, 1199, 1201, 1209, 1348, 1349, 1360, 1363, 2578, 2582, 2732, 2747]}, "(0, ζ, 0)": {"ζ = 0": [0, 0, 0, 37, 41, 41, 46, 51, 52, 59, 66, 74, 75, 75, 75, 86, 87, 92, 104, 105, 111, 116, 116, 117, 118, 123, 162, 173, 249, 250, 297, 297, 320, 325, 339, 340, 388, 389, 424, 436, 478, 478, 492, 492, 516, 533, 541, 547, 568, 568, 698, 702, 866, 868, 926, 927, 939, 949, 958, 960, 991, 994, 1059, 1092, 1098, 1128, 1189, 1200, 1220, 1222, 1354, 1355, 1361, 1374, 2587, 2684, 2687, 2712], "ζ = 1/2*": [18, 31, 36, 38, 44, 48, 53, 53, 57, 63, 68, 72, 74, 78, 81, 90, 91, 95, 98, 101, 106, 113, 116, 125, 141, 149, 198, 201, 221, 228, 298, 299, 301, 304, 325, 328, 410, 412, 438, 443, 474, 476, 496, 498, 516, 528, 547, 552, 568, 570, 697, 700, 877, 879, 928, 929, 940, 944, 959, 960, 992, 996, 1067, 1070, 1098, 1134, 1195, 1196, 1212, 1214, 1354, 1357, 1359, 1360, 2631, 2636, 2667, 2731], "ζ = 1": [26, 29, 36, 37, 39, 43, 55, 57, 58, 59, 61, 63, 70, 70, 71, 79, 88, 89, 94, 99, 118, 122, 124, 126, 136, 138, 159, 159, 281, 283, 290, 290, 293, 296, 336, 338, 411, 415, 455, 455, 467, 469, 492, 493, 507, 508, 558, 560, 574, 575, 697, 699, 890, 894, 930, 932, 940, 941, 961, 963, 994, 999, 1035, 1036, 1124, 1141, 1195, 1199, 1201, 1209, 1348, 1349, 1360, 1363, 2578, 2582, 2732, 2747]}, "(0, 0, ζ)": {"ζ = 0": [0, 0, 0, 37, 38, 41, 46, 51, 52, 59, 66, 66, 74, 75, 75, 81, 87, 92, 105, 111, 113, 116, 117, 118, 119, 136, 162, 164, 249, 250, 296, 297, 319, 320, 339, 340, 388, 389, 424, 424, 478, 479, 492, 492, 516, 517, 541, 541, 568, 568, 698, 698, 866, 869, 927, 927, 939, 939, 960, 961, 991, 994, 1059, 1060, 1098, 1098, 1200, 1209, 1220, 1222, 1354, 1355, 1374, 1377, 2587, 2587, 2687, 2696], "ζ = 1/4*": [10, 12, 23, 31, 34, 45, 47, 50, 53, 60, 65, 66, 72, 74, 75, 76, 88, 91, 109, 111, 115, 116, 118, 118, 121, 134, 162, 164, 249, 250, 296, 297, 320, 320, 339, 340, 388, 389, 424, 424, 478, 478, 492, 492, 516, 517, 541, 541, 568, 568, 698, 698, 866, 869, 927, 927, 939, 939, 960, 961, 991, 993, 1059, 1059, 1098, 1098, 1201, 1208, 1221, 1222, 1354, 1354, 1375, 1377, 2587, 2587, 2688, 2694], "ζ = 1/2": [19, 19, 27, 27, 43, 43, 47, 47, 56, 56, 62, 62, 72, 72, 75, 75, 90, 90, 111, 111, 116, 116, 118, 118, 128, 128, 163, 163, 250, 250, 296, 296, 320, 320, 339, 339, 389, 389, 424, 424, 478, 478, 492, 492, 516, 516, 541, 541, 568, 568, 698, 698, 868, 868, 927, 927, 939, 939, 960, 960, 992, 992, 1059, 1059, 1098, 1098, 1204, 1204, 1221, 1221, 1354, 1354, 1376, 1376, 2587, 2587, 2691, 2691]}}, "density_of_states": {"bin_width_cm-1": 200, "percent_of_modes": [36, 11, 17, 3, 13, 7, 8, 0, 0, 0, 0, 0, 1, 4]}, "mean_frequency_cm-1": 611, "mean_frequency_by_element_cm-1": {"Cs": 58, "H": 1575, "P": 622, "O": 491}, "debye_temperature_of_the_mean_frequency_K": 1172, "widest_gap_cm-1": 1200, "branch_groups": [{"branches": 30, "range_cm-1": [0, 283], "kinetic_energy_percent": {"O": 49, "Cs": 40, "P": 11}}, {"branches": 6, "range_cm-1": [290, 351], "kinetic_energy_percent": {"O": 86, "P": 12}}, {"branches": 2, "range_cm-1": [388, 415], "kinetic_energy_percent": {"O": 94}}, {"branches": 2, "range_cm-1": [424, 456], "kinetic_energy_percent": {"O": 88}}, {"branches": 8, "range_cm-1": [464, 560], "kinetic_energy_percent": {"O": 73, "P": 25}}, {"branches": 2, "range_cm-1": [566, 575], "kinetic_energy_percent": {"O": 76, "P": 22}}, {"branches": 2, "range_cm-1": [695, 702], "kinetic_energy_percent": {"O": 52, "P": 47}}, {"branches": 2, "range_cm-1": [866, 918], "kinetic_energy_percent": {"O": 74, "P": 23}}, {"branches": 2, "range_cm-1": [926, 932], "kinetic_energy_percent": {"O": 66, "H": 28}}, {"branches": 2, "range_cm-1": [939, 949], "kinetic_energy_percent": {"O": 62, "P": 27, "H": 10}}, {"branches": 4, "range_cm-1": [958, 999], "kinetic_energy_percent": {"H": 74, "O": 22}}, {"branches": 4, "range_cm-1": [1035, 1141], "kinetic_energy_percent": {"O": 65, "P": 33}}, {"branches": 4, "range_cm-1": [1189, 1224], "kinetic_energy_percent": {"O": 54, "P": 42}}, {"branches": 4, "range_cm-1": [1348, 1378], "kinetic_energy_percent": {"H": 90}}, {"branches": 4, "range_cm-1": [2578, 2747], "kinetic_energy_percent": {"H": 92}}], "zero_point_energy_meV_per_atom": 113.7, "vibrational_free_energy_meV_per_atom": {"50 K": 113, "100 K": 109, "200 K": 96, "298 K": 76, "600 K": -14, "1000 K": -180}, "vibrational_entropy_J_per_K_mol_atoms": {"50 K": 4.2, "100 K": 9.2, "200 K": 16.5, "298 K": 22.0, "600 K": 34.4, "1000 K": 45.3}, "isochoric_heat_capacity_J_per_K_mol_atoms": {"50 K": 5.7, "100 K": 8.7, "200 K": 12.5, "298 K": 15.2, "600 K": 20.1, "1000 K": 22.5}, "isochoric_specific_heat_at_298_K_J_per_g_K": 0.447, "mean_on_site_force_constant_N_per_m": {"Cs": 31, "H": 182, "P": 1027, "O": 379}, "rms_displacement_along_one_axis_at_298_K_Å": null, "rms_displacement_along_one_axis_at_0_K_Å": null, "rms_displacement_by_axis_at_298_K_Å": null}, "structure": {"cell": {"a": 8.013, "b": 9.005, "c": 11.486, "beta": 90.51}, "sites": [["Cs", "8f", 0.0052, 0.228, 0.0217], ["H", "8f", 0.1919, 0.1986, 0.7382], ["P", "8f", 0.184, 0.4858, 0.7376], ["O", "4e", 0, 0.439, 0.25], ["O", "8f", 0.1872, 0.3426, 0.8054], ["O", "8f", 0.2054, 0.1012, 0.6933], ["O", "8f", 0.2243, 0.4809, 0.611]], "relaxed_in": "r²SCAN", "starting_structure": "a measured one from the Crystallography Open Database"}, "ground_state": {"method": "r²SCAN", "program": "dft", "energy_above_hull_meV_per_atom": 0, "magnetic_order": "none"}, "notes_on_the_results": {"notes": ["No mode is imaginary at the wavevectors that were calculated. Between them the interpolation dips to 4i cm⁻¹ in a few modes, which is probably its own error. Calculated directly at q = (1/4, 0, 0), where it gave 4i, the lowest mode is 15 cm⁻¹.", "The zone's boundary is listed only where a wave doubles the cell. The softest mode there has 53% of its kinetic energy on Cs, 30% on O and 16% on P.", "The displacements are unsettled and may be far off, and the sums at 50 to 200 K are less sure than the rest, since they rest on the longest waves, which the interpolation makes too soft.", "The dispersion's lines are in the reciprocal axes of the conventional cell, and run from Γ up to the wave that doubles the primitive cell. A point with * is interpolated, which is least sure for the lowest branches, and can make a real mode imaginary. At ζ = 0 the longitudinal modes have their shift for that direction. Here the interpolation may well make the lowest modes too soft."]}, "run_times": {"this_property": ["r²SCAN single point, 2 runs (26 atoms): 21 s (32 k-points) and 37 s (48 k-points) on 4 vCPUs (AMD EPYC).", "r²SCAN single point, 198 runs: from 6 s (26 atoms, 32 k-points) to 2.0 min (208 atoms, 6 k-points) on 16 vCPUs (AMD EPYC), summing to 75 min.", "r²SCAN DFPT permittivity and Born charges with their ground state (26 atoms, 24 k-points, further k-points of its own for the field's response): 16 s on 16 vCPUs (AMD EPYC).", "phonopy, phonon spectrum and thermal properties from given force constants (26 atoms): 7 s on 4 vCPUs (AMD EPYC).", "phonopy, phonon density of states from given force constants (26 atoms): 4 s on 4 vCPUs (AMD EPYC).", "phonopy, phonon dispersion from given force constants (26 atoms): 2 s on 4 vCPUs (AMD EPYC).", "Together these used 20 vCPU-hours."]}}